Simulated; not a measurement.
{"material": "amorphous Sn₆₄Ge₂₁In₁₅ oxide", "family": "amorphous oxide semiconductors", "design": {"base": "Sn", "second": "In", "second_percent": 15, "third": "Ge", "third_percent": 21, "fourth": null, "fourth_percent": 0}, "nominal_atomic_percent": {"Ge": 7.18, "In": 5.13, "O": 65.81, "Sn": 21.88}, "method": "One cell of this glass, which learned potentials quenched from the melt and DFT then relaxed. One cell's values scatter about the glass's. Springs kept the hot anions from pairing. So fast a quench leaves more disorder than a real glass has, and the composition may really crystallise or unmix. VASP then calculated the cells in r²SCAN+rVV10 at one k-point, without spin. A cell counts as relaxed if no force is over 0.15 eV/Å. A learned potential proposes how the ions follow a strain or a field, and directions in which it slides are pinned. That can leave one cell's modulus a fifth too high. The moduli are Voigt's averages, an upper bound. Neighbours are counted within 1.32 times the cation's usual distance to its three nearest anions, and their means are over the cations. The mean bond length averages each kind of bond's median. The formation energy is from the elements' crystals and molecules, whose runs had their own cutoff and k-meshes, with no correction. The electrons' responses are plain r²SCAN's. The spectrum is of independent electrons on a finer mesh, with the empty bands raised by HSE06's shift. Tauc's line is fitted where α is 30,000 to 200,000 per cm, and no gap is given where it ends well below the cells' lowest transitions. The index is at 633 nm, from ε∞ in a finite field, with that spectrum's dispersion.", "check_against_measurements": {"summary": "Against measurements on dense films and bulk glasses of oxides and oxynitrides, this method's mean error, and its root-mean-square error in a change, were: density 1% low and 5% (45 cases); Young's modulus 18% low and 21% (29 cases); index 1% high and 3% (34 cases); dielectric constant κ 3% low and 37% (76 cases); Tauc gap 13% low and 23% (31 cases, and 1 with no value). Over amorphous materials of all sorts, they were 1% high and 2% for 50 bond lengths, and 1% high and 13% for 53 coordination numbers. No formation energy or thermal conductivity was compared.", "properties": {"density": {"bar": "met", "least_change_taken_as_resolved": "12%"}, "Young's modulus": {"bar": "missed, with an error in a change of 21% (23% among films), against a bar of 11% and 64% for predicting no change", "least_change_taken_as_resolved": "26%"}, "refractive index": {"bar": "missed, with an error in a change of 4.1% among films, against a bar of 3.5% and 19% for predicting no change", "least_change_taken_as_resolved": "7%"}, "dielectric constant κ": {"bar": "missed, with an error in a change of 37% (45% among films), against a bar of 15% and 90% for predicting no change", "least_change_taken_as_resolved": "57%"}, "mean bond length": {"bar": "missed, with an error in a change of 2.7% among films, against a bar of 2% and 22% for predicting no change", "least_change_taken_as_resolved": "4%"}, "mean coordination number": {"bar": "missed, with an error in a change of 13% (15% among films), against a bar of 10% and 69% for predicting no change", "least_change_taken_as_resolved": "17%"}}}, "atoms_in_the_cell": {"Ge": 7, "In": 6, "O": 67, "Sn": 22}, "density_g_per_cm3": 6.261, "youngs_modulus_gpa": 108.731, "mean_coordination": 5.486, "mean_bond_length_angstrom": 2.037, "formation_energy_ev_per_atom": -1.735, "bulk_modulus_gpa": 109.449, "shear_modulus_gpa": 40.741, "failures": [], "structure_from_the_learned_potential": {"cubic_cell_side_angstrom": 10.916, "positions_angstrom": {"Ge": [[6.165, 10.16, 1.943], [10.212, 4.951, 10.767], [10.906, 10.285, 8.008], [10.881, 7.769, 2.495], [9.785, 0.481, 3.712], [7.731, 2.502, 0.663], [5.277, 2.15, 2.508]], "In": [[9.029, 7.656, 8.887], [7.788, 7.162, 1.129], [0.212, 1.765, 9.979], [6.011, 4.66, 10.645], [3.008, 1.483, 8.136], [0.411, 2.18, 5.587]], "O": [[2.002, 5.602, 7.188], [0.648, 9.805, 6.323], [9.13, 6.285, 10.562], [5.569, 0.281, 3.228], [9.437, 6.799, 2.495], [8.447, 7.337, 5.021], [0.197, 8.524, 8.81], [3.254, 0.242, 5.261], [10.399, 4.341, 1.472], [0.821, 5.763, 10.129], [9.235, 1.621, 0.463], [8.949, 10.357, 4.95], [6.077, 6.782, 10.83], [6.986, 1.824, 2.108], [4.378, 6.013, 7.895], [0.116, 8.484, 0.917], [8.418, 8.7, 10.664], [2.984, 6.986, 9.746], [1.359, 0.383, 8.626], [5.0, 3.441, 1.304], [10.569, 3.627, 6.884], [5.239, 9.353, 9.571], [4.134, 4.15, 9.947], [7.811, 4.233, 0.68], [7.837, 4.823, 6.132], [5.235, 3.913, 6.352], [0.645, 0.62, 4.08], [2.622, 9.223, 10.756], [2.41, 2.652, 6.51], [10.146, 0.891, 7.17], [4.665, 9.631, 1.22], [9.462, 2.015, 4.452], [9.671, 5.868, 7.877], [3.912, 1.068, 10.38], [9.933, 3.58, 9.638], [3.891, 6.903, 1.512], [3.651, 1.474, 2.059], [7.223, 8.908, 2.516], [4.841, 0.714, 7.802], [7.07, 4.671, 8.748], [9.236, 9.329, 7.394], [7.877, 2.404, 7.124], [6.941, 6.342, 2.998], [6.696, 2.242, 10.132], [9.484, 10.538, 2.249], [1.535, 1.333, 0.645], [2.516, 8.1, 4.93], [7.094, 7.371, 7.983], [1.7, 3.411, 4.194], [1.343, 6.659, 2.712], [7.167, 10.57, 8.303], [5.596, 6.741, 5.654], [4.856, 8.734, 3.894], [4.975, 2.754, 4.142], [3.298, 5.673, 4.684], [2.392, 9.553, 2.703], [6.908, 10.782, 0.444], [2.282, 4.295, 1.376], [0.019, 8.908, 3.817], [1.967, 3.073, 9.437], [0.308, 7.288, 5.938], [6.605, 9.395, 5.816], [6.614, 1.002, 5.521], [10.473, 5.009, 4.376], [4.159, 8.808, 6.913], [7.545, 3.784, 3.736], [10.048, 10.875, 9.616]], "Sn": [[2.864, 10.771, 1.081], [3.173, 2.841, 0.428], [8.98, 10.493, 0.334], [3.232, 7.633, 3.134], [8.529, 5.461, 3.974], [4.432, 7.991, 10.839], [0.968, 4.61, 2.779], [5.953, 8.958, 7.75], [6.818, 3.018, 5.388], [8.807, 3.996, 7.939], [0.117, 5.482, 6.41], [6.615, 7.862, 4.295], [8.224, 0.404, 6.71], [2.65, 5.089, 9.041], [3.496, 3.711, 5.177], [3.549, 6.97, 6.291], [1.776, 9.976, 4.643], [6.234, 5.616, 7.2], [1.239, 7.831, 10.32], [9.902, 8.648, 5.589], [5.76, 0.544, 9.599], [5.084, 10.566, 5.133]]}}, "structure_relaxed_by_dft": {"cubic_cell_side_angstrom": 10.899, "positions_angstrom": {"Ge": [[6.16, 10.151, 1.936], [10.171, 4.934, 10.769], [0.005, 10.263, 7.998], [10.856, 7.769, 2.484], [9.745, 0.494, 3.708], [7.749, 2.509, 0.672], [5.281, 2.144, 2.503]], "In": [[9.005, 7.65, 8.87], [7.759, 7.144, 1.12], [0.211, 1.764, 9.958], [6.002, 4.635, 10.622], [3.018, 1.476, 8.136], [0.413, 2.175, 5.59]], "O": [[1.976, 5.616, 7.199], [0.656, 9.777, 6.316], [9.106, 6.283, 10.545], [5.559, 0.287, 3.225], [9.424, 6.772, 2.474], [8.429, 7.326, 5.005], [0.199, 8.505, 8.79], [3.242, 0.259, 5.251], [10.392, 4.295, 1.481], [0.805, 5.749, 10.128], [9.247, 1.615, 0.461], [8.926, 10.34, 4.944], [6.056, 6.759, 10.801], [6.997, 1.816, 2.109], [4.362, 5.98, 7.877], [0.096, 8.489, 0.903], [8.382, 8.689, 10.643], [2.979, 6.966, 9.732], [1.378, 0.372, 8.623], [5.001, 3.442, 1.305], [10.556, 3.618, 6.881], [5.237, 9.344, 9.563], [4.125, 4.123, 9.917], [7.829, 4.246, 0.68], [7.836, 4.821, 6.109], [5.248, 3.896, 6.342], [0.627, 0.629, 4.08], [2.608, 9.202, 10.745], [2.421, 2.661, 6.519], [10.148, 0.892, 7.159], [4.657, 9.621, 1.213], [9.412, 2.021, 4.477], [9.651, 5.868, 7.861], [3.921, 1.069, 10.357], [9.907, 3.568, 9.624], [3.905, 6.894, 1.517], [3.647, 1.47, 2.052], [7.211, 8.892, 2.513], [4.852, 0.7, 7.773], [7.063, 4.669, 8.736], [9.219, 9.314, 7.382], [7.871, 2.397, 7.126], [6.912, 6.329, 2.988], [6.709, 2.256, 10.115], [9.462, 10.519, 2.246], [1.528, 1.328, 0.644], [2.512, 8.096, 4.927], [7.074, 7.36, 7.963], [1.71, 3.39, 4.18], [1.342, 6.655, 2.688], [7.174, 10.56, 8.3], [5.576, 6.735, 5.643], [4.841, 8.732, 3.89], [4.967, 2.742, 4.14], [3.288, 5.656, 4.687], [2.381, 9.537, 2.698], [6.903, 10.778, 0.436], [2.285, 4.296, 1.371], [0.011, 8.903, 3.809], [1.947, 3.071, 9.421], [0.306, 7.268, 5.896], [6.589, 9.386, 5.807], [6.615, 1.005, 5.511], [10.461, 4.992, 4.365], [4.135, 8.792, 6.927], [7.525, 3.787, 3.704], [10.035, 10.847, 9.595]], "Sn": [[2.854, 10.752, 1.084], [3.172, 2.834, 0.43], [8.974, 10.47, 0.329], [3.228, 7.621, 3.135], [8.517, 5.458, 3.954], [4.424, 7.978, 10.818], [0.973, 4.605, 2.781], [5.94, 8.954, 7.741], [6.836, 3.013, 5.37], [8.796, 3.989, 7.931], [0.11, 5.473, 6.402], [6.597, 7.851, 4.286], [8.224, 0.403, 6.704], [2.63, 5.073, 9.039], [3.502, 3.699, 5.173], [3.531, 6.963, 6.291], [1.766, 9.967, 4.635], [6.222, 5.605, 7.186], [1.23, 7.811, 10.303], [9.881, 8.632, 5.58], [5.769, 0.551, 9.582], [5.077, 10.569, 5.13]]}}, "run_times": ["melt and quench on the learned potential PET-MAD-S 1.6 (with VASP's single points, to correct its pressure), 6 runs (97 to 102 atoms): 2,408 to 14,810 s each on 16 vCPUs (AMD EPYC).", "r²SCAN+rVV10 relaxation in VASP, 6 runs (97 to 102 atoms): 694 to 1,809 s each on 16 vCPUs (AMD EPYC, Intel Xeon).", "r²SCAN response to a field in VASP, 4 runs (97 to 102 atoms): 1,785 to 4,213 s each on 16 vCPUs (AMD EPYC, Intel Xeon).", "r²SCAN+rVV10 force constants in VASP, 4 runs (97 to 102 atoms): 1,252 to 2,123 s each on 16 vCPUs (AMD EPYC, Intel Xeon).", "r²SCAN+rVV10 elastic constants in VASP, 6 runs (97 to 102 atoms): 1,740 to 4,543 s each on 16 vCPUs (AMD EPYC, Intel Xeon).", "HSE06 levels in VASP, 4 runs (97 to 102 atoms): 370 to 497 s each on 16 vCPUs (AMD EPYC).", "r²SCAN optical spectrum in VASP, 4 runs (97 to 102 atoms): 942 to 2,502 s each on 16 vCPUs (AMD EPYC, Intel Xeon)."]}